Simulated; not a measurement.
{"formula": "PdAu5Ga4", "space_group": "C2/m", "property": "electric field gradients and quadrupole couplings", "method": {"name": "r²SCAN", "program": "our DFT code", "known_error": "These runs use's own PAW data, which differ from the ground state's."}, "notes": ["The gradients are for atoms at rest. Vzz is the tensor's principal value of largest size. A coupling is the size of eQVzz/h, for the isotope's tabulated quadrupole moment Q (Stone, IAEA, INDC(NDS)-0833, 2021). A site's number counts its element's sites in the structure's order.", "Spin–orbit coupling is left out, which can move the gradients at and beside Au. In our tests it moved some heavy elements' by next to nothing, and Bi's in Bi₂Se₃ by over half."], "caution": "Some of these results are doubtful; see the notes after them.", "structure": {"cell": {"a": 18.424, "b": 3.572, "c": 5.586, "beta": 100.25}, "sites": [["Pd", "2a", 0, 0, 0], ["Au", "2c", 0, 0, 0.5], ["Au", "4i", 0.2953, 0, 0.8869], ["Au", "4i", 0.3142, 0, 0.3983], ["Ga", "4i", 0.1221, 0, 0.2935], ["Ga", "4i", 0.4258, 0, 0.1803]], "relaxed_in": "r²SCAN", "starting_structure": "a calculated one from the Alexandria database"}, "values": {"sites": {"Pd": {"Vzz_1e21_V_per_m2": 6.74, "asymmetry": 0.99, "isotope": "105Pd", "quadrupole_coupling_size_MHz": 107, "highest_NQR_line_MHz": 28.5}, "Au1": {"Vzz_1e21_V_per_m2": -35.2, "asymmetry": 0.33, "Vzz_axis": "along c (towards a neighbouring Pd)", "isotope": "197Au", "quadrupole_coupling_size_MHz": 465, "highest_NQR_line_MHz": 237}, "Au2": {"Vzz_1e21_V_per_m2": -18.0, "asymmetry": 0.38, "Vzz_axis": "towards a neighbouring Au", "isotope": "197Au", "quadrupole_coupling_size_MHz": 238, "highest_NQR_line_MHz": 122}, "Au3": {"Vzz_1e21_V_per_m2": -23.8, "asymmetry": 0.24, "Vzz_axis": "towards a neighbouring Au", "isotope": "197Au", "quadrupole_coupling_size_MHz": 315, "highest_NQR_line_MHz": 159}, "Ga1": {"Vzz_1e21_V_per_m2": -5.03, "asymmetry": 0.24, "isotope": "69Ga", "quadrupole_coupling_size_MHz": 20.8, "highest_NQR_line_MHz": 10.5}, "Ga2": {"Vzz_1e21_V_per_m2": -5.3, "asymmetry": 0.54, "isotope": "69Ga", "quadrupole_coupling_size_MHz": 21.9, "highest_NQR_line_MHz": 11.5}}}, "ground_state": {"method": "r²SCAN", "program": "our DFT code", "energy_above_hull_meV_per_atom": 30, "magnetic_order": "none"}, "notes_on_the_results": {"notes": ["By Löwdin's projections in our DFT code, Au1's d orbitals hold 9.60 electrons, and dxy + dx²−y² − (dxz + dyz)/2 − dz² is +0.04, with z along the axis of Vzz; Au2's d orbitals hold 9.66 electrons, and dxy + dx²−y² − (dxz + dyz)/2 − dz² is +0.01, with z along the axis of Vzz; Au3's d orbitals hold 9.65 electrons, and dxy + dx²−y² − (dxz + dyz)/2 − dz² is +0.03, with z along the axis of Vzz. These counts move charge from anions to cations, so they compare only between sites with like neighbours, and to about 0.03 electron. A positive imbalance makes Vzz more positive, but uneven p orbitals, which aren't counted, often outweigh it.", "The gradient at Pd is what is left of large parts that cancel. In our repeats of gradients over 0.3 × 10²¹ V/m² that passed our other checks, our DFT code's and VASP's sizes differed by over a quarter at 3 of 36 sites of Pd.", "The gradient at Au1, Au2 and Au3 is less sure than the known error says. Those of linear gold(I) were 11 to 38% too small, and those of square-planar gold(III) up to 1.9 mm/s off, most of all where the measured one is near zero.", "At Pd, Ga1 and Ga2, a coarser mesh of k-points may change the gradient by up to a quarter, or by 0.04 × 10²¹ V/m² where it is small.", "Where the asymmetry is near 1, Vzz's sign and axis say little."]}, "run_times": {"this_property": ["Our DFT code, r²SCAN single point with electric field gradients (10 atoms, 2,592 k-points): 69 s on 16 vCPUs (Intel Xeon).", "Our DFT code, r²SCAN single point with electric field gradients on a coarser k-mesh as a check (10 atoms, 1,080 k-points): 2.4 min on 4 vCPUs (Intel Xeon).", "Our DFT code, r²SCAN single point (10 atoms, 560 k-points): 22 s on 16 vCPUs (AMD EPYC).", "Together these used 34 vCPU-minutes."]}}